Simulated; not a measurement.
{"formula": "CaAlSiH", "space_group": "P3m1", "property": "phonon spectrum", "method": {"name": "harmonic phonons by finite displacements in r²SCAN", "program": "The DFT code for the forces and phonopy 4.13 for the interpolation, with our own scripts for the force constants and sums", "known_error": "In our tests of r²SCAN on insulators without moments, the highest optical frequency at Γ, without any longitudinal shift, was typically 1.3% from the measured one (91 crystals) and the entropy at 298 K 1.2% (62), with nine in ten within about 6 and 4%, but one soft polar mode was 30% too low."}, "notes": ["The force constants are from frozen waves at 13 distinct wavevectors, on a superlattice that is at least 16 Å across.", "The LO–TO splitting is from Born charges and ε∞ found by perturbation theory with r²SCAN.", "The optical frequencies at Γ are without the shift of the longitudinal modes.", "The sums over the modes are given whether or not the crystal survives to each temperature, and leave out anharmonicity and thermal expansion.", "An instability between the calculated wavevectors could be missed, as could a weak one to a uniform strain.", "The Debye temperature is that of a Debye spectrum with the same mean frequency, and can lie far from the usual one, which rests on the sound waves.", "The dispersion's lines are in the reciprocal axes of the conventional cell, and run from Γ up to the wave that doubles the primitive cell. A point with * is interpolated, which is least sure for the lowest branches, and can make a real mode imaginary. At ζ = 0 the longitudinal modes have their shift for that direction."], "values": {"has_imaginary_modes": false, "highest_frequency_cm-1": 1390, "optical_frequencies_at_gamma_cm-1": [171, 171, 180, 264, 443, 443, 760, 760, 1308], "highest_longitudinal_frequency_at_gamma_cm-1": 1376, "frequencies_at_zone_boundary_cm-1": {"L": [112, 112, 137, 160, 176, 235, 361, 390, 424, 779, 811, 1308], "M": [120, 134, 140, 156, 183, 227, 353, 394, 425, 771, 853, 1322], "A": [122, 122, 129, 129, 165, 185, 277, 446, 446, 790, 790, 1390]}, "dispersion_cm-1": {"(ζ, 0, 0)": {"ζ = 0": [0, 0, 0, 171, 180, 190, 264, 443, 468, 760, 828, 1308], "ζ = 1/8*": [46, 51, 93, 170, 174, 194, 266, 439, 463, 762, 837, 1310], "ζ = 1/4": [88, 89, 150, 169, 172, 203, 281, 430, 446, 766, 851, 1315], "ζ = 3/8*": [110, 122, 144, 164, 183, 221, 320, 419, 426, 770, 855, 1320], "ζ = 1/2": [120, 134, 140, 156, 183, 227, 353, 394, 425, 771, 853, 1322]}, "(ζ, ζ, 0)": {"ζ = 0": [0, 0, 0, 171, 180, 190, 264, 443, 468, 760, 828, 1308], "ζ = 1/6*": [86, 122, 154, 157, 191, 203, 285, 429, 438, 768, 850, 1317], "ζ = 1/4": [109, 132, 150, 175, 206, 221, 319, 395, 430, 769, 842, 1323], "ζ = 1/3*": [116, 122, 149, 191, 213, 223, 347, 360, 429, 766, 835, 1324], "ζ = 1/2": [120, 134, 140, 156, 183, 227, 353, 394, 425, 771, 853, 1322]}, "(0, 0, ζ)": {"ζ = 0": [0, 0, 0, 171, 171, 235, 267, 443, 443, 760, 760, 1376], "ζ = 1/8*": [36, 36, 50, 169, 169, 232, 269, 444, 444, 765, 765, 1378], "ζ = 1/4": [69, 69, 97, 161, 161, 221, 272, 445, 445, 777, 777, 1383], "ζ = 3/8*": [99, 99, 138, 146, 146, 204, 275, 446, 446, 787, 787, 1388], "ζ = 1/2": [122, 122, 129, 129, 165, 185, 277, 446, 446, 790, 790, 1390]}}, "density_of_states": {"bin_width_cm-1": 100, "percent_of_modes": [4, 38, 12, 8, 14, 0, 0, 10, 7, 0, 0, 0, 0, 8]}, "mean_frequency_cm-1": 417, "mean_frequency_by_element_cm-1": {"Ca": 148, "Al": 291, "Si": 269, "H": 960}, "debye_temperature_of_the_mean_frequency_K": 800, "widest_gap_cm-1": 443, "branch_groups": [{"branches": 6, "range_cm-1": [0, 237], "kinetic_energy_percent": {"Ca": 49, "Si": 27, "Al": 23}}, {"branches": 3, "range_cm-1": [264, 468], "kinetic_energy_percent": {"Al": 53, "Si": 45}}, {"branches": 2, "range_cm-1": [760, 856], "kinetic_energy_percent": {"H": 99}}, {"branches": 1, "range_cm-1": [1299, 1390], "kinetic_energy_percent": {"H": 98}}], "zero_point_energy_meV_per_atom": 77.6, "vibrational_free_energy_meV_per_atom": {"50 K": 77, "100 K": 76, "200 K": 65, "298 K": 48, "600 K": -41, "1000 K": -212}, "vibrational_entropy_J_per_K_mol_atoms": {"50 K": 1.3, "100 K": 5.6, "200 K": 14.1, "298 K": 20.7, "600 K": 34.9, "1000 K": 46.7}, "isochoric_heat_capacity_J_per_K_mol_atoms": {"50 K": 3.5, "100 K": 9.2, "200 K": 15.1, "298 K": 18.1, "600 K": 22.2, "1000 K": 23.8}, "isochoric_specific_heat_at_298_K_J_per_g_K": 0.752, "mean_on_site_force_constant_N_per_m": {"Ca": 58, "Al": 170, "Si": 149, "H": 59}, "rms_displacement_along_one_axis_at_298_K_Å": {"Ca": 0.106, "Al": 0.089, "Si": 0.094, "H": 0.156}, "rms_displacement_along_one_axis_at_0_K_Å": {"Ca": 0.056, "Al": 0.053, "Si": 0.054, "H": 0.14}, "rms_displacement_by_axis_at_298_K_Å": {"Ca": {"c": 0.11, "perpendicular to c": 0.104}, "Al": {"c": 0.097, "perpendicular to c": 0.084}, "Si": {"c": 0.117, "perpendicular to c": 0.08}, "H": {"c": 0.139, "perpendicular to c": 0.164}}}, "structure": {"cell": {"a": 4.126, "c": 4.732}, "sites": [["Ca", "1a", 0, 0, 0], ["Al", "1b", "1/3", "2/3", 0.4578], ["Si", "1c", "2/3", "1/3", 0.5671], ["H", "1b", "1/3", "2/3", 0.0916]], "relaxed_in": "r²SCAN", "starting_structure": "a calculated one from the Materials Project"}, "ground_state": {"method": "r²SCAN", "program": "dft", "energy_above_hull_meV_per_atom": 5, "magnetic_order": "none"}, "notes_on_the_results": {"notes": ["The zone's boundary is listed only where a wave doubles the cell. The softest mode there has 51% of its kinetic energy on Ca, 32% on Si and 16% on Al, and moves the atoms mostly along c.", "The remaining notes are on the crystal's structure and ground state.", "At its size, the gap in r²SCAN is typically 20 to 40% too narrow, by our tests, and can be under half the real one."]}, "run_times": {"this_property": ["r²SCAN single point, 9 runs (4 atoms, 1,152 k-points): 14 to 37 s each on 4 vCPUs (AMD EPYC), summing to 4.6 min.", "r²SCAN single point, 88 runs: from 9 s (8 atoms, 576 k-points) to 29 s (16 atoms, 288 k-points) on 16 vCPUs (AMD EPYC), summing to 27 min.", "r²SCAN DFPT permittivity and Born charges with their ground state (4 atoms, 448 k-points, 1,584-point k-mesh for the density and further k-points of its own for the field's response): 35 s on 4 vCPUs (Intel Xeon 6975P-C).", "phonopy, phonon spectrum and thermal properties from given force constants (4 atoms): 3 s on 4 vCPUs (AMD EPYC).", "phonopy, phonon density of states from given force constants (4 atoms): 2 s on 4 vCPUs (AMD EPYC).", "phonopy, phonon dispersion from given force constants (4 atoms): 3 s on 4 vCPUs (AMD EPYC).", "Together these used 7.5 vCPU-hours."]}}